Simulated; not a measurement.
{"formula": "KFeCl4", "space_group": "Pnna", "property": "relaxed structure and formation energy", "method": {"name": "r²SCAN+U+rVV10 (U = 2.5 eV on Fe)", "program": "dft", "known_error": "On oxides and halides with a U in our tests, it missed measured formation enthalpies by 0.03 eV per atom and volumes by 2% on average. Its competing phases and elements may have used any of our builds. Put on one zero, their energies agreed within 0.13 meV per atom in nine of ten, but about one magnetic run in fifty ended in another state."}, "notes": ["The hull is built from a list of measured and predicted phases of these elements, in the same method. Most of those were relaxed by a learned potential and then loosely by DFT, which in a few left the potential's cell as it was.", "The energies of the metals with a U, and of O₂, F₂ and Cl₂, each have a shift that is fitted to measured formation enthalpies.", "A label such as Cl1 counts that element's sites, in the structure's order.", "The formation energy is relative to bcc K, Fe's fitted energy and Cl₂'s fitted energy.", "In our tests on five chlorides and bromides, the gap in r²SCAN with a U was up to 1.5 eV too narrow.", "r²SCAN+U+rVV10 can choose the wrong magnetic order, or give one to a crystal that really has none."], "values": {"formation_energy_eV_per_atom": -1.492, "energy_above_hull_meV_per_atom": 0, "band_gap_eV": 2.87, "gap_is_direct": false, "least_direct_gap_eV": 2.88, "density_g_per_cm3": 2.35, "volume_Å3_per_atom": 27.94, "magnetic_order": "antiferromagnetic", "kind_of_order_is_decided_in_this_method": true, "net_moment_μB_per_formula_unit": 0.0, "dimensions_of_bonding": 3, "is_polar": false, "nearest_neighbours_Å": {"Fe–Cl": 2.21, "K–Cl": 3.17}, "neighbours": {"K": "8 Cl (2 at 3.17, 2 at 3.18 and 4 at 3.22 Å) [KCl₈ triangular dodecahedron]", "Fe": "4 Cl at 2.21 Å [FeCl₄ tetrahedron, angles 105 to 113°]", "Cl1": "1 Fe at 2.21 Å and 2 K at 3.18 and 3.22 Å", "Cl2": "1 Fe at 2.21 Å and 2 K at 3.17 and 3.22 Å"}, "shortest_distances_of_other_pairs_Å": {"K–Fe": 4.0}, "lowest_mixture_of_other_formulas": [{"formula": "K6Fe3Cl14", "space_group": "P1", "share_of_atoms": 0.59, "formation_energy_eV_per_atom": -1.72, "structure_is_from": "Alexandria"}, {"formula": "FeCl3", "space_group": "R-3", "share_of_atoms": 0.359, "formation_energy_eV_per_atom": -1.054, "structure_is_from": "the Materials Project"}, {"formula": "KCl3", "space_group": "Pnma", "share_of_atoms": 0.051, "formation_energy_eV_per_atom": -1.197, "structure_is_from": "our own calculations"}], "energy_above_that_mixture_meV_per_atom": -38}, "measured": ["Measured on KFeCl4 (P21): volume 29.37 Å³/atom (293 K, diffraction)."], "structure": {"cell": {"a": 7.296, "b": 9.642, "c": 9.531}, "sites": [["K", "4d", 0.1787, 0.25, 0.25], ["Fe", "4c", 0.25, 0, 0.6838], ["Cl", "8e", 0.0086, 0.0455, 0.8165], ["Cl", "8e", 0.1675, 0.679, 0.9468]], "relaxed_in": "r²SCAN+U+rVV10 (U = 2.5 eV on Fe)", "before_relaxation": {"source": "a calculated one from the Materials Project", "space_group": "P2_1", "cell": {"a": 7.354, "b": 10.371, "c": 9.266, "beta": 94.55}, "sites": [["K", "2a", 0.0716, 0, 0.0553], ["K", "2a", 0.4219, 0.3901, 0.4499], ["Fe", "2a", 0.0076, 0.6473, 0.4342], ["Fe", "2a", 0.4903, 0.7446, 0.0663], ["Cl", "2a", 0.0322, 0.4798, 0.2913], ["Cl", "2a", 0.0657, 0.3242, 0.6863], ["Cl", "2a", 0.2073, 0.1142, 0.4173], ["Cl", "2a", 0.2234, 0.7256, 0.9415], ["Cl", "2a", 0.2759, 0.668, 0.556], ["Cl", "2a", 0.291, 0.2753, 0.0792], ["Cl", "2a", 0.4438, 0.0702, 0.8072], ["Cl", "2a", 0.4648, 0.9153, 0.2047]]}}, "notes_on_the_results": {"notes": ["DFT reaches this structure both by itself and after a learned potential has taken the relaxation's first steps. No distortion of lower symmetry was looked for, except any that an order of spins or orbitals brings, so the crystal may be unstable against one.", "The crystal's relaxation began in space group P2_1 with 24 atoms in the primitive cell, and ended within 0.03 Å of the higher symmetry of space group Pnna.", "Another structure of this formula, one from the Materials Project in space group P2_1/c, is level with the crystal, and has nearly the same volume.", "Occupations of the d shells' natural orbitals, out of 1 for each spin, with U = 2.5 eV on Fe: Fe, majority 1.00 × 5 and minority 0.25 × 2, 0.22, 0.13, 0.12.", "The band gap is indirect, from the zone-boundary point k = (0.5, 0, 0) to Γ. The least direct gap lies at the zone-boundary point k = (0.5, 0, 0). Here k is in the reciprocal axes of the conventional cell."]}, "run_times": {"relaxation_and_ground_state": ["The learned potential PET-OMat, first guess at the structure, which DFT may not use (24 atoms): 35 s on 4 vCPUs (Intel Xeon).", "r²SCAN+U+rVV10 single point, 22 runs (spin-polarised): from 9 s (24 atoms, 16 k-points, light settings) to 54 s (48 atoms, 24 k-points, light settings) on 16 vCPUs (AMD EPYC), summing to 8.3 min.", "r²SCAN+U+rVV10 single point (24 atoms, 16 k-points, light settings): 27 s on 4 vCPUs (AMD EPYC).", "r²SCAN+U+rVV10 relaxation, 11 runs (24 atoms, spin-polarised): from 14 s (12 k-points, 2 steps) to 44 s (16 k-points, 8 steps) on 16 vCPUs (AMD EPYC), summing to 6.0 min.", "r²SCAN+U+rVV10 single point with band energies, 2 runs (24 atoms, 54 k-points, spin-polarised): 55 s (bands at 19 k-points) and 85 s (bands at 60 k-points) on 16 vCPUs (AMD EPYC).", "Together these used 4.5 vCPU-hours."]}}